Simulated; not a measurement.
{"formula": "Mg2InTaO6", "space_group": "R3", "property": "Seebeck coefficient against doping and temperature", "of": {"carriers": "electrons"}, "method": {"name": "Boltzmann equation at a constant relaxation time, on HSE06's bands with spin–orbit coupling, as our own script fitted them to its levels and r²SCAN's", "program": "The DFT code and BoltzTraP2 26.3.1", "known_error": "In our only tests with gaps over 1 eV in r²SCAN, on three oxides and TiCoSb, whose gaps reach 2.2 eV, it fell short of all 14 measured coefficients, typically by a third."}, "notes": ["BoltzTraP2 interpolated the bands from 210 k-points that symmetry leaves distinct, and misses further points near the edges by about 1 meV.", "Each mass is that of one parabolic band with as many electrons and the same conductivity or Seebeck coefficient.", "The values without an axis are for grains of all orientations side by side.", "While one sign of carrier conducts, the coefficient depends on how the relaxation time changes with energy, and not on its length. The second set of values has scattering in proportion to the density of states, which in doped crystals missed measurements by more, nearly always falling short, and sometimes had the wrong sign.", "The highest power factor is sought among the dopings of 10¹⁷ to 10²¹ per cm³ that give the coefficient the carriers' own sign, and leave the Fermi level within 0.5 eV of the gap.", "Doping only moves the Fermi level in the static crystal's bands, which is crude at 10²¹ per cm³. Phonon drag and polarons are left out, and whether the crystal can be so doped or so heated isn't calculated.", "The remaining notes are on the crystal's structure and ground state.", "In a wide-gap oxide of Ti, V, Nb, Ta, Mo or W, the gap in r²SCAN is typically 0 to 15% below the measured edge of absorption, by our tests."], "values": {"net_doping_per_cm3": [1e+18, 1e+19, 1e+20, 1e+21], "seebeck_coefficient_microvolt_per_K": {"300 K": [-603, -405, -214, -73], "600 K": [-697, -499, -303, -129], "900 K": [-748, -549, -352, -164]}, "seebeck_coefficient_with_scattering_by_density_of_states_microvolt_per_K": {"300 K": [-548, -351, -163, -28], "600 K": [-634, -436, -241, -70], "900 K": [-685, -487, -290, -105]}, "seebeck_coefficient_by_axis_microvolt_per_K": {"a": {"300 K": [-603, -406, -215, -74], "600 K": [-699, -500, -305, -131], "900 K": [-750, -551, -354, -166]}, "c": {"300 K": [-602, -404, -213, -70], "600 K": [-694, -496, -300, -125], "900 K": [-744, -545, -348, -160]}}, "conductivity_over_relaxation_time_1e18_per_ohm_m_s": {"300 K": [0.024, 0.24, 2.4, 20], "600 K": [0.021, 0.21, 2.1, 18], "900 K": [0.017, 0.17, 1.7, 15]}, "conductivity_over_relaxation_time_by_axis_1e18_per_ohm_m_s": {"a": {"300 K": [0.024, 0.24, 2.3, 20], "600 K": [0.021, 0.21, 2.1, 18], "900 K": [0.018, 0.18, 1.7, 15]}, "c": {"300 K": [0.024, 0.24, 2.4, 20], "600 K": [0.021, 0.21, 2.0, 17], "900 K": [0.017, 0.17, 1.7, 15]}}, "fermi_level_above_the_conduction_band_bottom_eV": {"300 K": [-0.12, -0.06, 0.01, 0.14], "600 K": [-0.29, -0.17, -0.05, 0.11], "900 K": [-0.5, -0.32, -0.14, 0.07]}, "conductivity_mass_in_electron_masses": {"300 K": [1.2, 1.2, 1.2, 1.4], "600 K": [1.3, 1.4, 1.4, 1.6], "900 K": [1.6, 1.6, 1.6, 1.9]}, "seebeck_mass_in_electron_masses": {"300 K": [2.3, 2.3, 2.3, 2.5], "600 K": [2.4, 2.4, 2.4, 2.5], "900 K": [2.4, 2.4, 2.4, 2.3]}, "highest_power_factor_over_relaxation_time_1e10_W_per_m_K2_s": {"300 K": 13, "600 K": 31, "900 K": 41}, "doping_at_that_power_factor_per_cm3": {"300 K": 3e+20, "600 K": 7e+20, "900 K": 9e+20}, "seebeck_coefficient_at_that_power_factor_microvolt_per_K": {"300 K": -137, "600 K": -152, "900 K": -173}, "gap_of_these_bands_eV": 5.48}, "structure": {"cell": {"a": 5.241, "c": 14.131}, "sites": [["Mg", "3a", 0, 0, 0], ["Mg", "3a", 0, 0, 0.5003], ["In", "3a", 0, 0, 0.2135], ["Ta", "3a", 0, 0, 0.7071], ["O", "9b", 0.009, 0.7143, 0.6087], ["O", "9b", 0.0275, 0.3421, 0.7699]], "relaxed_in": "r²SCAN", "starting_structure": "a calculated one, made by putting other elements into a structure from the Materials Project or the Crystallography Open Database and relaxing it with the learned potential PET-OMat"}, "ground_state": {"method": "r²SCAN", "program": "dft", "energy_above_hull_meV_per_atom": 21, "magnetic_order": "none"}, "notes_on_the_results": {"notes": ["The bands are r²SCAN's, corrected by a fit to HSE06's own levels at 46 k-points. Near the edges the fit misses a point that is left out of it by about 3 meV, on average.", "The bands have a gap of 5.48 eV, against a gap of 4.42 eV in r²SCAN with spin–orbit coupling.", "Within 0.3 eV of their bottom, the conduction bands have minima at the zone-boundary point k = (0, 0.5, 1) (3 valleys) and at Γ (one valley, 0.21 eV higher). Here k is in the reciprocal axes of the conventional cell. Valleys with a barrier of under 15 meV between them count as one."]}, "run_times": {"this_property": ["r²SCAN+SOC single point with band energies, 5 runs (10 atoms, 98 k-points): from 6 s (bands at 7 k-points) to 27 s (bands at 100 k-points) on 16 vCPUs (Intel Xeon), summing to 79 s.", "Gaussian-process model of a hybrid's correction to the bands, 3 runs: 3 to 4 s each on 4 vCPUs (Intel Xeon), summing to 10 s.", "HSE06+SOC single point with band energies, 2 runs (10 atoms, 50 k-points, light settings): 82 s (bands at 16 k-points) and 3.2 min (bands at 20 k-points) on 16 vCPUs (Intel Xeon).", "BoltzTraP2, band interpolation and Boltzmann transport (10 atoms, 20 bands, 210 irreducible k-points): 22 s on 4 vCPUs (Intel Xeon).", "BoltzTraP2, band interpolation and search for valleys (10 atoms, 20 bands, 210 irreducible k-points): 5 s on 4 vCPUs (Intel Xeon).", "Together these used 97 vCPU-minutes."]}}